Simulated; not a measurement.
{"formula": "NaCe2N3", "space_group": "Immm", "property": "spin–orbit splittings at the band edges", "method": {"name": "r²SCAN with spin–orbit coupling", "program": "dft", "known_error": "In our tests on 11 semiconductors with no atom heavier than tellurium, r²SCAN's split-off energies were typically 5% under the measured ones (in Carrier and Wei, arXiv:cond-mat/0403409), while its gaps are usually too narrow, and its spin splittings have had only one test against measurement (Sakano et al., arXiv:1205.3005)."}, "notes": ["The bands, and so the gap, were made self-consistent with spin–orbit coupling, with no atom moved.", "The crystal has an inversion, which with time reversal keeps every level twofold, so no band's spins are split.", "Coordinates of k are in the reciprocal axes of the conventional cell.", "The remaining notes are on the crystal's structure and ground state.", "The gap in r²SCAN is typically 20 to 30% too narrow, by our tests."], "values": {"r²SCAN_gap_without_the_coupling_eV": 1.38, "r²SCAN_gap_with_the_coupling_eV": 1.28, "valence_top_at": "near k = (0.5, 0.47, 0)", "conduction_bottom_at": "near k = (0.2, 0, 0)", "valence_spin_splitting_meV": 0, "valence_spin_splitting_coefficient_α_eV_Å": 0, "conduction_spin_splitting_meV": 0, "conduction_spin_splitting_coefficient_α_eV_Å": 0}, "structure": {"cell": {"a": 3.595, "b": 4.758, "c": 10.944}, "sites": [["Na", "2a", 0, 0, 0], ["Ce", "4i", 0, 0, 0.3407], ["N", "2d", 0.5, 0, 0.5], ["N", "4j", 0.5, 0, 0.2064]], "relaxed_in": "r²SCAN", "starting_structure": "a calculated one, made by putting other elements into a structure from the Materials Project or the Crystallography Open Database and relaxing it with the learned potential PET-OMat"}, "ground_state": {"method": "r²SCAN", "program": "dft", "energy_above_hull_meV_per_atom": 0, "magnetic_order": "none"}, "notes_on_the_results": {"notes": ["Without the coupling, neither edge is a threefold level that lies clear of the other bands, so no split-off energy is given."]}, "run_times": {"this_property": ["r²SCAN+SOC single point with band energies (6 atoms, 120 k-points, with a search for the band edges over many further k-points): 12 s on 16 vCPUs (Intel Xeon)."]}}